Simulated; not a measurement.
{"formula": "SrFeSi4O10", "space_group": "P4/ncc", "property": "Bader charges", "method": {"name": "r²SCAN+U (U = 2.5 eV on Fe), with Bader's analysis of the density", "program": "our DFT code", "known_error": "In our tests on over 100 crystals, our DFT code's and VASP's mean charges of an element differed by 0.01 e in the median, and by about 0.3 e at most, in perchlorates, where our DFT code's match a calculation with all the electrons."}, "notes": ["Sites are numbered by element in the order of the structure's list, and are given only where an element's atoms differ by 0.05 e or more.", "A Bader charge is not an oxidation state: in a salt it's usually smaller, and in an alloy it also counts how the atoms share the space.", "Our own script averages the atoms' charges, and gives any maximum of the density on a bond between two like atoms of a non-metal or metalloid to those atoms.", "The remaining notes are on the crystal's structure and ground state.", "In our tests on oxides, the gap in r²SCAN with a U missed measured ones by 0.5 eV on average, and was about as often too wide as too narrow.", "r²SCAN+U can choose the wrong magnetic order, or give one to a crystal that really has none."], "caution": "The crystal's structure or ground state is in some doubt; see the notes after the results.", "values": {"mean_charges_e": {"Sr": 1.69, "Fe": 1.47, "Si": 3.35, "O": -1.66}, "charges_of_unlike_sites_e": {"O1": -1.71, "O2": -1.7, "O3": -1.59}, "mean_basin_volumes_Å3": {"Sr": 17.1, "Fe": 15.3, "Si": 2.7, "O": 17.3}}, "structure": {"origin_choice": 2, "cell": {"a": 7.473, "c": 15.618}, "sites": [["Sr", "4b", 0.75, 0.25, 0], ["Fe", "4c", 0.25, 0.25, 0.0856], ["Si", "16g", 0.0087, 0.0736, 0.3492], ["O", "8f", 0.5374, 0.4626, 0.25], ["O", "16g", 0.0018, 0.2109, 0.8683], ["O", "16g", 0.0103, 0.1317, 0.0858]], "relaxed_in": "r²SCAN+U (U = 2.5 eV on Fe)", "starting_structure": "a guess, made by putting other elements into a known structure and scaling its cell"}, "ground_state": {"method": "r²SCAN+U", "program": "our DFT code", "energy_above_hull_meV_per_atom": 1, "magnetic_order": "ferromagnetic", "kind_of_order_is_decided_in_this_method": false}, "notes_on_the_results": {"notes": ["The remaining notes are on the crystal's structure and ground state.", "The magnetic order is undecided, since the lowest states are too close to rank with confidence.", "The gap depends on the order: in r²SCAN+U and on the same k-points, another state, with opposed spins and no net moment, has a gap that is 0.15 eV wider."]}, "run_times": {"this_property": ["Our DFT code, r²SCAN+U single point with Bader charges (64 atoms, 75 k-points, spin-polarised): 2.6 min on 16 vCPUs (Intel Xeon)."]}}